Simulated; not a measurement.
{"formula": "YbMg", "space_group": "Pm-3m", "property": "orbital make-up of the electronic states", "method": {"name": "r²SCAN, with Löwdin's projections of the states", "program": "our DFT code", "known_error": "In our tests on 61 crystals, our DFT code and VASP agreed within 0.05 eV on a centre and 1 point on a share nine times in ten, but another choice of orbitals often changes a share by 10 to 60% of itself, and typically moves a centre by 0.1 eV, or by 0.3 for an early metal's d and 0.7 for a metal's p."}, "notes": ["Our DFT code projects the states on free atoms' orbitals, made orthogonal by Löwdin's method, and our own script averages over energy, so counts and shares are approximate.", "A shell's centre is the mean energy of the middle 80% of its filled states, over all its element's atoms, and its marks are the means around their 10% and 90% points. Its count includes its share of the bonds, so a formally empty shell has one too.", "Energies are from the Fermi level, and states are counted down to −12 eV, or −17 for Yb 5d. A shell may have gaps between its marks, so its centre is a mean and needn't be a level. Weight in a distant band can pull a mark far out, and the centre too.", "Densities of states are of both spins, and are converged to about 5%, except beside narrow peaks and in dips. Those at the Fermi level are averaged over about 0.1 eV, so beside a steep edge they take in its tail.", "The rest of the states lies in shells that aren't named, such as most elements' outer s, or in no orbital, as between the atoms. Most metals' empty p shells aren't projected on, so their neighbours' counts and shares take in part of that weight.", "The d shell of Yb is wide enough to take in part of the neighbours' states, so its weight in the filled states and at the Fermi level can be too high.", "These states are calculated without spin–orbit coupling, which would split Yb 4f.", "The remaining notes are on the crystal's structure and ground state.", "r²SCAN binds trivalent Yb too weakly, by about 0.6 eV for each Yb atom beyond its usual error, and divalent YbCl₂ by 0.4, in our tests against measurement. It also puts Yb's filled 4f levels too high, which narrows the gap of a compound of divalent Yb or closes it."], "caution": "The crystal's structure or ground state is in some doubt; see the notes after the results.", "values": {"filled_shells": {"Yb 5d": {"electrons_per_atom": 2.2, "centre_eV": -1.49, "lower_mark_eV": -3.5, "upper_mark_eV": -0.3}, "Yb 4f": {"electrons_per_atom": 13.8, "centre_eV": -0.36, "lower_mark_eV": -0.4, "upper_mark_eV": -0.3}}, "states_at_the_fermi_level_per_eV_per_atom": 1.16, "mean_states_per_eV_per_atom_in_ranges_from_the_fermi_level": {"−1.5 to 0 eV": 5.18, "−0.3 to 0 eV": 3.68, "0 to 0.3 eV": 1.0, "0 to 1.5 eV": 0.71}, "shares_at_the_fermi_level_percent": {"Yb 5d": 43, "Yb 4f": 37, "the rest": 20}, "states_at_the_fermi_level_per_eV_per_atom_of_its_element": {"Yb 5d": 1.0, "Yb 4f": 0.87}}, "structure": {"cell": {"a": 3.857}, "sites": [["Yb", "1a", 0, 0, 0], ["Mg", "1b", 0.5, 0.5, 0.5]], "relaxed_in": "r²SCAN", "starting_structure": "a calculated one from the Alexandria database"}, "ground_state": {"method": "r²SCAN", "program": "our DFT code", "energy_above_hull_meV_per_atom": 2, "magnetic_order": "none"}, "notes_on_the_results": {"notes": ["Within 1.5 eV of the Fermi level the density of states, per eV and atom and averaged over about 0.1 eV, is highest (31.42) at −0.35 eV. It stays above half of that from −0.47 to −0.28 eV. Within 1.5 eV of the Fermi level it is lowest (0.40) at the lower end of that range.", "The remaining notes are on the crystal's structure and ground state.", "Spin–orbit coupling takes the ground state's density of states at the Fermi level from 1.16 to 2.03 per eV per atom. So large a change may come from a sharp peak, and is then unreliable."]}, "run_times": {"this_property": ["Our DFT code, r²SCAN single point with density of states (2 atoms, 9×9×9 k-mesh, 17×17×17 k-mesh for the density of states): 8 s on 4 vCPUs (Intel Xeon)."]}}